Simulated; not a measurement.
{"formula": "HgIn2Te4", "space_group": "I-4", "property": "relaxed structure and ground state", "method": {"name": "r²SCAN", "program": "ABINIT 10.8.3", "in_general": "The crystal is relaxed with density functional theory in ABINIT, a plane-wave PAW code, using r²SCAN, a meta-GGA functional, with spin. DFT starts from a learned potential's guess (PET-MAD or PET-OMat) where that lies near the starting structure, and from the starting structure too where the guess goes far. A few collinear magnetic orders are tried wherever a moment survives, and the relaxation keeps the starting symmetry unless such an order lowers it. All this is at 0 K, for perfectly ordered crystals, without zero-point energy, spin–orbit coupling, a Hubbard U or long-range dispersion forces. ABINIT's PAW files are the JTH set, which was made with PBE.", "caveats": ["Spin–orbit coupling, which is left out, may narrow this gap. In our tests on 257 tellurides, pooled over methods from PBE and r²SCAN to hybrids and G₀W₀, it took 0.2 eV off the gap in the median, and up to 0.6.", "Two orderings of Hg and In have been reported. This is the one in I-4, and the one in I-42m is calculated apart."]}, "values": {"volume_Å3_per_atom": 36.25, "density_g_per_cm3": 6.16, "formation_energy_eV_per_atom": -0.408, "band_gap_eV": 0.94, "least_direct_gap_eV": 0.94, "magnetic_order": "none"}, "structure": {"cell": {"a": 6.354, "c": 12.568}, "sites": [["Hg", "2a", 0, 0, 0], ["In", "2b", 0, 0, 0.5], ["In", "2c", 0, 0.5, 0.25], ["Te", "8g", 0.2251, 0.269, 0.6372]], "relaxed_in": "r²SCAN", "starting_structure": "a measured one from the Crystallography Open Database", "before_relaxation": {"space_group": "I-4", "cell": {"a": 6.186, "c": 12.37}, "sites": [["Hg", "2a", 0, 0, 0], ["In", "2b", 0, 0, 0.5], ["In", "2c", 0, 0.5, 0.25], ["Te", "8g", 0.23, 0.27, 0.635]]}}, "measured": ["Measured at an unlisted temperature: a = 6.186 Å and c = 12.370 Å (Hahn et al., Zeitschrift für anorganische und allgemeine Chemie 279, 241, 1955; COD 1537380). The relaxed volume is 7.2% larger. In the measured cell, the relaxed fractional coordinates put every atom within 0.05 Å of its measured place."], "notes_on_the_results": {"notes": ["Relaxed HgIn₂Te₄: space group I-4, 7 atoms in the primitive cell, 36.25 Å³ per atom, 6.16 g/cm³", "Neighbours: Hg has 4 Te at 2.86 Å [HgTe₄ tetrahedron]. In1 has 4 Te at 2.82 Å [InTe₄ tetrahedron, angles 105 to 112°]. In2 has 4 Te at 2.83 Å [InTe₄ tetrahedron, angles 105 to 120°]. Te has 2 In at 2.82 and 2.83 Å and 1 Hg at 2.86 Å.", "Formation energy: −0.408 eV per atom, from solid Hg (space group R-3m), fcc In (space group Fm-3m) and trigonal Te (space group P3_121).", "Magnetism: no moments survive from a start with parallel spins.", "Band gap (r²SCAN): 0.94 eV, direct, at Γ. Spin–orbit coupling, which is left out, may narrow this gap. In our tests on 257 tellurides, pooled over methods from PBE and r²SCAN to hybrids and G₀W₀, it took 0.2 eV off the gap in the median, and up to 0.6."]}, "run_times": {"this_calculation": ["ABINIT, r²SCAN single point, 2 runs (7 atoms): 1.8 min (16 k-points, spin-polarised, light settings) and 2.5 min (128 k-points) on 16 vCPUs.", "The learned potential PET-OMat, finite-difference Hessian to precondition DFT's relaxation, 2 runs (7 atoms): 8 s each on 4 vCPUs (Intel Xeon).", "ABINIT, r²SCAN relaxation, 2 runs (7 atoms, 3 steps): 6.2 min (36 k-points) and 9.8 min (75 k-points) on 16 vCPUs.", "ABINIT, r²SCAN single point with band energies (7 atoms, 75 k-points, bands at 83 k-points): 5.5 min on 16 vCPUs (Intel Xeon).", "Together these used 6.9 vCPU-hours."]}}